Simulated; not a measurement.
{"material": "Au₃Cu on SiGe(110)", "family": "metallic compounds on silicon and germanium", "design": {"semiconductor": "SiGe", "face": "(110)", "contact": "Au3Cu"}, "name": "Au₃Cu on SiGe(110)", "semiconductor": "SiGe", "semiconductor_face": "(110)", "contact": "Au3Cu", "contact_structure": "relaxed from COD 1510492", "contact_space_group": "Pm-3m", "spin": "none, so any magnetic order is left out", "terminating_element": null, "segregated_element": null, "method": "Periodic cells of alternating semiconductor and contact, each with two interfaces and its own orientation of the contact, which takes the strain. The learned potential PET-MAD chose each cell's endings and arrangement. Our DFT code then relaxed all but the semiconductor's middle in r²SCAN (PAW, 480 eV). A barrier joins r²SCAN's Fermi level to the bulk's HSE06 band edges through the electrostatic potential in that middle, with spin–orbit coupling in the valence edge. It and the interface energy are means of the cell's two interfaces. The interface energy is against the bulk semiconductor and the strained contact, whose strain energy is the learned potential's, at the chemical potentials given, which are in the middle of any range that is left free, and against the pure element for any added atoms. That with no reservoir has each cell at the potentials that favour it least, of those that the two crystals allow. A relaxation has settled once its forces are under 0.12 eV/Å and the next step promises under 0.03 eV, or once they are under 0.35 eV/Å and two steps have gained under 0.03 eV.", "check_against_measurements": {"summary": "This method failed its comparison with measurements on such contacts. Against published barriers of 12 compound contacts on Si and Ge, half of them sputtered nitrides and most with one reading, it was 0.30 eV off (root mean square). The difference between two contacts was 0.36 eV off, which is worse than the 0.26 eV of predicting none, and had the right sign in only 7 of 18 pairs that differ by 0.2 eV or more. Three of the nitrides, including the worst miss, had an amorphous layer at the interface, which the calculation lacks, but it fails without them too. SiGe and interface energies are unchecked. So these values are this method's, and aren't known to be a real contact's.", "properties": {}}, "notes": ["every interface is clean and at 0 K; the search lets the outer 3 to 4 Å of each crystal mix, which for a reactive metal can take up most or all of the contact, as that may be only 11 Å thick", "the search is short and can miss the lowest arrangement, and the barriers have no image lowering or band bending", "the k-mesh is shifted to leave out the zone's centre, so states at a band's very edge aren't sampled; a negative barrier means that the Fermi level lies in the band, and its size is rough", "VASP supplied the band edges' small steps from the k-mesh to the true extrema, and the spin–orbit shift", "SiGe is an ordered crystal, which stands for the alloy with equal parts"], "electron_barrier_eV": 0.78, "hole_barrier_eV": 0.26, "hse06_band_gap_eV": 1.03, "interface_energy_J_per_m2": 0.52, "interface_energy_with_no_reservoir_J_per_m2": 0.54, "values_are": "means over the cells", "cells_without_a_result": 0, "barrier_standard_error_eV": 0.08, "barrier_standard_error_is": "from the 0.14 eV by which such a contact's cells usually scatter", "chemical_potentials_against_the_elements_eV": {"Si": 0.01, "Ge": 0.01, "Au": -0.01, "Cu": -0.06}, "cells": [{"contact_face": "(110)", "contact_strains_percent": [-2.2, -2.2], "area_angstrom2": 43.5, "formula": "Au28Cu8Ge24Si28", "electron_barrier_eV": 0.89, "hole_barrier_eV": 0.14, "interface_energy_J_per_m2": 0.33, "k_mesh": [4, 4, 1], "largest_force_eV_per_angstrom": 0.033, "relaxation_settled": true, "thickest_mixed_layer_angstrom": 0.0, "contact_atoms": 36, "contact_atoms_over_3.6_angstrom_from_the_semiconductors": 20, "structure_from_the_learned_potential": {"lattice_angstrom": [[3.921, 5.545, 0.0], [-3.921, 5.545, 0.0], [-0.014, 1.767, 39.043]], "species": ["Au", "Au", "Au", "Au", "Cu", "Cu", "Au", "Au", "Au", "Au", "Au", "Au", "Si", "Si", "Si", "Si", "Ge", "Ge", "Ge", "Ge", "Si", "Si", "Si", "Si", "Ge", "Ge", "Si", "Si", "Ge", "Ge", "Si", "Si", "Ge", "Ge", "Si", "Si", "Ge", "Ge", "Si", "Si", "Ge", "Ge", "Si", "Si", "Ge", "Ge", "Si", "Si", "Ge", "Ge", "Si", "Si", "Ge", "Ge", "Ge", "Ge", "Si", "Si", "Si", "Si", "Ge", "Ge", "Si", "Si", "Au", "Au", "Au", "Au", "Au", "Au", "Cu", "Cu", "Au", "Au", "Au", "Au", "Cu", "Cu", "Au", "Au", "Au", "Au", "Au", "Au", "Cu", "Cu", "Au", "Au"], "cartesian_positions_angstrom": [[-1.95, 3.884, -17.619], [1.965, 3.884, -17.619], [-1.952, 6.712, -17.443], [1.969, 6.712, -17.443], [0.008, 10.91, -16.197], [0.007, 5.369, -16.196], [0.008, 8.077, -15.904], [0.008, 2.528, -15.9], [-1.952, 4.25, -14.78], [1.967, 4.25, -14.781], [-1.949, 7.004, -13.94], [1.968, 7.004, -13.94], [0.008, 11.033, -13.726], [0.008, 5.486, -13.724], [1.969, 8.283, -11.888], [-1.951, 8.283, -11.888], [0.009, 9.681, -11.706], [0.009, 4.135, -11.704], [1.967, 6.945, -9.858], [-1.953, 6.945, -9.858], [0.006, 5.558, -9.792], [0.006, 11.103, -9.793], [1.964, 8.312, -7.87], [-1.957, 8.312, -7.87], [0.005, 9.706, -7.841], [0.005, 4.161, -7.84], [-3.919, 5.545, -5.881], [0.002, 5.545, -5.881], [-1.957, 6.934, -5.893], [1.964, 6.935, -5.893], [-1.96, 8.317, -3.921], [-1.96, 2.772, -3.921], [0.0, 9.703, -3.921], [0.0, 4.158, -3.921], [0.0, 0.0, -1.96], [0.0, 5.545, -1.96], [-1.96, 6.931, -1.96], [1.96, 6.931, -1.96], [-1.96, 8.317, 0.0], [-1.96, 2.772, 0.0], [0.0, 9.703, 0.0], [0.0, 4.158, 0.0], [-3.921, 5.545, 1.96], [0.0, 5.545, 1.96], [-1.96, 6.931, 1.96], [1.96, 6.931, 1.96], [1.96, 2.772, 3.921], [-1.96, 2.772, 3.921], [0.0, 9.703, 3.921], [0.0, 4.158, 3.921], [-3.924, 5.543, 5.883], [-0.004, 5.543, 5.884], [-1.963, 6.934, 5.892], [1.958, 6.934, 5.892], [-0.005, 4.148, 7.836], [-0.005, 9.693, 7.836], [1.954, 8.308, 7.872], [-1.966, 8.308, 7.872], [-0.007, 11.087, 9.791], [-0.008, 5.541, 9.793], [1.954, 6.948, 9.869], [-1.966, 6.949, 9.87], [-0.009, 9.774, 11.759], [-0.009, 4.228, 11.762], [1.948, 8.274, 12.023], [-1.969, 8.274, 12.024], [1.955, 5.478, 12.825], [-1.967, 5.476, 12.826], [-0.007, 1.652, 13.944], [-0.007, 7.193, 13.948], [-0.007, 9.913, 14.24], [-0.004, 4.372, 14.241], [-1.966, 3.023, 15.488], [1.954, 3.022, 15.49], [1.956, 5.851, 15.663], [-1.969, 5.851, 15.664], [-0.006, 1.623, 17.074], [-0.006, 7.167, 17.072], [-0.006, 4.351, 17.042], [-0.005, 9.893, 17.044], [-1.966, 5.752, 18.545], [1.954, 2.98, 18.543], [1.955, 5.752, 18.544], [-1.966, 2.98, 18.543], [-0.007, 9.885, 20.016], [-0.007, 4.34, 20.014], [-0.005, 1.61, 20.044], [-0.005, 7.157, 20.043]]}, "structure_relaxed_in_r2scan": {"lattice_angstrom": [[3.921, 5.545, 0.0], [-3.921, 5.545, 0.0], [-0.015, 1.758, 38.973]], "species": ["Au", "Au", "Au", "Au", "Cu", "Cu", "Au", "Au", "Au", "Au", "Au", "Au", "Si", "Si", "Si", "Si", "Ge", "Ge", "Ge", "Ge", "Si", "Si", "Si", "Si", "Ge", "Ge", "Si", "Si", "Ge", "Ge", "Si", "Si", "Ge", "Ge", "Si", "Si", "Ge", "Ge", "Si", "Si", "Ge", "Ge", "Si", "Si", "Ge", "Ge", "Si", "Si", "Ge", "Ge", "Si", "Si", "Ge", "Ge", "Ge", "Ge", "Si", "Si", "Si", "Si", "Ge", "Ge", "Si", "Si", "Au", "Au", "Au", "Au", "Au", "Au", "Cu", "Cu", "Au", "Au", "Au", "Au", "Cu", "Cu", "Au", "Au", "Au", "Au", "Au", "Au", "Cu", "Cu", "Au", "Au"], "cartesian_positions_angstrom": [[-1.951, 3.884, -17.565], [1.968, 3.884, -17.565], [-1.952, 6.716, -17.422], [1.969, 6.716, -17.422], [0.008, 10.928, -16.171], [0.008, 5.384, -16.17], [0.008, 8.071, -15.887], [0.008, 2.526, -15.886], [-1.952, 4.253, -14.75], [1.969, 4.253, -14.75], [-1.952, 7.017, -13.886], [1.969, 7.017, -13.886], [0.008, 11.06, -13.707], [0.008, 5.515, -13.707], [1.968, 8.294, -11.846], [-1.953, 8.294, -11.846], [0.008, 9.687, -11.722], [0.008, 4.142, -11.722], [1.966, 6.933, -9.84], [-1.954, 6.933, -9.84], [0.006, 5.548, -9.782], [0.006, 11.093, -9.782], [1.964, 8.317, -7.868], [-1.956, 8.317, -7.868], [0.004, 9.705, -7.835], [0.004, 4.16, -7.835], [-3.919, 5.544, -5.878], [0.002, 5.544, -5.878], [-1.958, 6.938, -5.894], [1.962, 6.938, -5.894], [-1.96, 8.317, -3.921], [-1.96, 2.772, -3.921], [0.0, 9.703, -3.921], [0.0, 4.158, -3.921], [0.0, 0.0, -1.96], [0.0, 5.545, -1.96], [-1.96, 6.931, -1.96], [1.96, 6.931, -1.96], [-1.96, 8.317, 0.0], [-1.96, 2.772, 0.0], [0.0, 9.703, 0.0], [0.0, 4.158, 0.0], [-3.921, 5.545, 1.96], [0.0, 5.545, 1.96], [-1.96, 6.931, 1.96], [1.96, 6.931, 1.96], [1.96, 2.772, 3.921], [-1.96, 2.772, 3.921], [0.0, 9.703, 3.921], [0.0, 4.158, 3.921], [-3.922, 5.544, 5.88], [-0.001, 5.544, 5.88], [-1.962, 6.933, 5.892], [1.959, 6.933, 5.892], [-0.004, 4.155, 7.829], [-0.003, 9.7, 7.829], [1.957, 8.318, 7.861], [-1.964, 8.318, 7.861], [-0.005, 11.083, 9.796], [-0.005, 5.538, 9.796], [1.955, 6.935, 9.844], [-1.966, 6.936, 9.845], [-0.006, 9.758, 11.749], [-0.006, 4.214, 11.749], [1.954, 8.272, 11.975], [-1.966, 8.272, 11.976], [1.953, 5.489, 12.803], [-1.967, 5.489, 12.803], [-0.007, 1.662, 13.945], [-0.007, 7.207, 13.946], [-0.007, 9.896, 14.221], [-0.007, 4.352, 14.222], [-1.967, 3.02, 15.483], [1.954, 3.02, 15.484], [1.954, 5.851, 15.623], [-1.968, 5.851, 15.623], [-0.007, 1.611, 17.087], [-0.007, 7.155, 17.086], [-0.007, 4.353, 17.026], [-0.007, 9.897, 17.026], [-1.967, 5.748, 18.519], [1.953, 2.977, 18.519], [1.954, 5.748, 18.519], [-1.967, 2.977, 18.519], [-0.007, 9.886, 19.955], [-0.007, 4.342, 19.954], [-0.007, 1.6, 20.007], [-0.007, 7.145, 20.007]]}}, {"contact_face": "(110)", "contact_strains_percent": [-2.2, -2.2], "area_angstrom2": 65.2, "formula": "Au42Cu12Ge43Si43", "electron_barrier_eV": 0.8, "hole_barrier_eV": 0.24, "interface_energy_J_per_m2": 0.59, "k_mesh": [4, 4, 1], "largest_force_eV_per_angstrom": 0.053, "relaxation_settled": true, "thickest_mixed_layer_angstrom": 0.7, "contact_atoms": 54, "contact_atoms_over_3.6_angstrom_from_the_semiconductors": 34, "structure_from_the_learned_potential": {"lattice_angstrom": [[3.921, 5.545, 0.0], [-7.841, 5.545, 0.0], [4.425, 1.024, 41.881]], "species": ["Au", "Au", "Au", "Au", "Au", "Au", "Cu", "Cu", "Au", "Au", "Cu", "Au", "Au", "Au", "Au", "Au", "Au", "Ge", "Si", "Au", "Si", "Si", "Ge", "Ge", "Si", "Ge", "Si", "Ge", "Ge", "Si", "Si", "Ge", "Ge", "Si", "Si", "Ge", "Ge", "Si", "Si", "Si", "Si", "Ge", "Ge", "Ge", "Si", "Si", "Si", "Ge", "Ge", "Ge", "Si", "Si", "Si", "Ge", "Ge", "Ge", "Si", "Si", "Si", "Ge", "Ge", "Ge", "Si", "Si", "Si", "Ge", "Ge", "Ge", "Si", "Si", "Si", "Ge", "Ge", "Ge", "Si", "Si", "Si", "Ge", "Ge", "Ge", "Si", "Si", "Si", "Ge", "Ge", "Ge", "Ge", "Ge", "Si", "Si", "Ge", "Si", "Si", "Ge", "Si", "Ge", "Si", "Ge", "Ge", "Ge", "Si", "Si", "Ge", "Si", "Au", "Au", "Au", "Au", "Au", "Au", "Au", "Cu", "Cu", "Au", "Au", "Cu", "Au", "Au", "Au", "Au", "Au", "Au", "Cu", "Cu", "Cu", "Au", "Au", "Au", "Au", "Au", "Au", "Au", "Au", "Au", "Cu", "Cu", "Cu", "Au", "Au", "Au"], "cartesian_positions_angstrom": [[-3.391, 6.644, -19.464], [-0.77, 7.472, -19.242], [-6.072, 5.811, -19.256], [-2.046, 2.799, -19.204], [0.462, 3.928, -19.189], [3.062, 5.03, -19.184], [-5.328, 8.167, -18.106], [-4.138, 4.233, -17.992], [-2.783, 8.981, -17.96], [-1.643, 5.159, -17.795], [1.155, 6.203, -17.734], [0.054, 1.688, -17.422], [-3.879, 6.501, -16.646], [-0.828, 7.369, -16.305], [3.044, 4.852, -16.263], [-2.11, 2.848, -15.985], [0.235, 4.348, -15.934], [-5.862, 8.007, -15.762], [-4.145, 4.212, -15.61], [-2.641, 9.122, -15.085], [-3.884, 10.969, -13.895], [0.057, 5.567, -13.887], [-1.904, 1.432, -13.867], [-1.941, 6.931, -13.751], [-3.912, 5.532, -13.688], [-5.904, 6.858, -13.586], [-1.915, 2.759, -11.833], [-0.001, 4.211, -11.845], [-3.924, 9.71, -11.808], [-1.957, 8.315, -11.773], [1.942, 2.808, -11.745], [-3.889, 4.119, -11.744], [1.979, 6.942, -9.842], [0.012, 5.555, -9.845], [-3.92, 11.083, -9.828], [-1.953, 6.93, -9.802], [-5.878, 6.928, -9.804], [-3.912, 5.534, -9.805], [-1.953, 2.771, -7.863], [-1.957, 8.312, -7.841], [-5.878, 8.31, -7.842], [0.01, 4.163, -7.872], [-3.916, 9.7, -7.856], [-3.916, 4.155, -7.84], [-3.918, 5.544, -5.881], [-7.841, 5.541, -5.889], [0.004, 5.54, -5.895], [-1.956, 6.929, -5.88], [-5.879, 6.929, -5.879], [1.965, 6.934, -5.891], [-1.96, 8.317, -3.921], [-5.881, 8.317, -3.921], [-1.96, 2.772, -3.921], [-3.921, 4.158, -3.921], [-3.921, 9.703, -3.921], [0.0, 4.158, -3.921], [-3.921, 5.545, -1.96], [0.0, 0.0, -1.96], [0.0, 5.545, -1.96], [-1.96, 6.931, -1.96], [-5.881, 6.931, -1.96], [1.96, 6.931, -1.96], [-1.96, 8.317, 0.0], [-5.881, 8.317, 0.0], [-1.96, 2.772, 0.0], [-3.921, 4.158, 0.0], [-3.921, 9.703, 0.0], [0.0, 4.158, 0.0], [-3.921, 5.545, 1.96], [-7.841, 5.545, 1.96], [0.0, 5.545, 1.96], [-1.96, 6.931, 1.96], [-5.881, 6.931, 1.96], [1.96, 6.931, 1.96], [-1.96, 8.317, 3.921], [1.96, 2.772, 3.921], [-1.96, 2.772, 3.921], [-3.921, 4.158, 3.921], [-3.921, 9.703, 3.921], [0.0, 4.158, 3.921], [-3.928, 5.553, 5.864], [-7.853, 5.537, 5.886], [0.008, 5.539, 5.906], [-1.96, 6.924, 5.872], [-5.896, 6.936, 5.909], [1.967, 6.936, 5.886], [-3.918, 4.136, 7.789], [-3.953, 9.692, 7.846], [-1.977, 8.326, 7.81], [-1.94, 2.779, 7.849], [0.016, 4.18, 7.908], [-5.907, 8.288, 7.918], [-3.921, 5.524, 9.722], [-1.969, 6.931, 9.738], [-3.971, 11.035, 9.839], [-1.943, 1.455, 9.85], [0.018, 5.612, 9.865], [-5.904, 6.852, 9.868], [-3.93, 9.479, 11.694], [-4.02, 4.229, 11.736], [-1.958, 2.964, 11.775], [-1.918, 8.18, 11.798], [-0.352, 4.801, 12.127], [-5.562, 7.639, 12.161], [-0.003, 2.104, 13.062], [1.902, 4.416, 13.29], [-4.37, 5.957, 13.544], [-1.59, 6.622, 13.591], [-3.243, 10.467, 13.899], [-2.657, 2.11, 13.916], [-4.904, 3.523, 15.063], [-3.558, 8.114, 15.187], [-2.354, 4.475, 15.218], [-6.153, 7.28, 15.239], [0.242, 5.316, 15.243], [2.915, 6.272, 15.375], [-0.348, 3.031, 16.638], [-4.238, 5.805, 16.617], [-1.664, 6.776, 16.616], [2.275, 3.998, 16.647], [-6.836, 4.875, 16.69], [-2.993, 2.169, 16.711], [0.314, 5.362, 18.152], [-4.913, 3.534, 18.164], [-6.221, 7.211, 18.131], [-0.99, 0.74, 18.167], [-2.272, 4.467, 18.162], [-3.622, 8.125, 18.137], [-0.349, 3.044, 19.653], [2.275, 3.972, 19.643], [-1.634, 6.775, 19.622], [-2.966, 2.134, 19.599], [-6.869, 4.898, 19.619], [-4.241, 5.841, 19.635], [-2.3, 4.501, 21.128], [-3.577, 8.174, 21.089], [-0.978, 0.678, 21.104], [0.309, 5.315, 21.135], [-4.916, 3.586, 21.112], [-6.219, 7.192, 21.067]]}, "structure_relaxed_in_r2scan": {"lattice_angstrom": [[3.921, 5.545, 0.0], [-7.841, 5.545, 0.0], [4.447, 1.028, 41.839]], "species": ["Au", "Au", "Au", "Au", "Au", "Au", "Cu", "Cu", "Au", "Au", "Cu", "Au", "Au", "Au", "Au", "Au", "Au", "Ge", "Si", "Au", "Si", "Si", "Ge", "Ge", "Si", "Ge", "Si", "Ge", "Ge", "Si", "Si", "Ge", "Ge", "Si", "Si", "Ge", "Ge", "Si", "Si", "Si", "Si", "Ge", "Ge", "Ge", "Si", "Si", "Si", "Ge", "Ge", "Ge", "Si", "Si", "Si", "Ge", "Ge", "Ge", "Si", "Si", "Si", "Ge", "Ge", "Ge", "Si", "Si", "Si", "Ge", "Ge", "Ge", "Si", "Si", "Si", "Ge", "Ge", "Ge", "Si", "Si", "Si", "Ge", "Ge", "Ge", "Si", "Si", "Si", "Ge", "Ge", "Ge", "Ge", "Ge", "Si", "Si", "Ge", "Si", "Si", "Ge", "Si", "Ge", "Si", "Ge", "Ge", "Ge", "Si", "Si", "Ge", "Si", "Au", "Au", "Au", "Au", "Au", "Au", "Au", "Cu", "Cu", "Au", "Au", "Cu", "Au", "Au", "Au", "Au", "Au", "Au", "Cu", "Cu", "Cu", "Au", "Au", "Au", "Au", "Au", "Au", "Au", "Au", "Au", "Cu", "Cu", "Cu", "Au", "Au", "Au"], "cartesian_positions_angstrom": [[-3.401, 6.646, -19.472], [-0.766, 7.436, -19.206], [-6.086, 5.816, -19.251], [-2.055, 2.782, -19.19], [0.448, 3.944, -19.213], [3.032, 5.062, -19.145], [-5.346, 8.167, -18.112], [-4.166, 4.243, -17.988], [-2.8, 8.977, -17.991], [-1.66, 5.14, -17.793], [1.139, 6.197, -17.655], [0.034, 1.724, -17.437], [-3.895, 6.527, -16.65], [-0.871, 7.324, -16.277], [3.055, 4.879, -16.216], [-2.138, 2.827, -15.949], [0.201, 4.332, -15.868], [-5.868, 8.019, -15.762], [-4.171, 4.212, -15.627], [-2.651, 9.105, -15.097], [-3.877, 10.981, -13.884], [0.054, 5.571, -13.838], [-1.902, 1.417, -13.837], [-1.941, 6.932, -13.729], [-3.897, 5.53, -13.688], [-5.891, 6.864, -13.6], [-1.908, 2.773, -11.816], [0.014, 4.197, -11.82], [-3.917, 9.721, -11.804], [-1.952, 8.316, -11.756], [1.96, 2.8, -11.737], [-3.887, 4.124, -11.736], [1.985, 6.938, -9.838], [0.014, 5.558, -9.837], [-3.91, 11.086, -9.824], [-1.95, 6.933, -9.797], [-5.872, 6.933, -9.796], [-3.908, 5.541, -9.799], [-1.948, 2.777, -7.865], [-1.953, 8.317, -7.838], [-5.871, 8.315, -7.838], [0.015, 4.168, -7.865], [-3.912, 9.708, -7.852], [-3.912, 4.161, -7.839], [-3.914, 5.543, -5.878], [-7.836, 5.543, -5.885], [0.007, 5.543, -5.89], [-1.953, 6.933, -5.879], [-5.875, 6.933, -5.878], [1.969, 6.938, -5.893], [-1.96, 8.317, -3.921], [-5.881, 8.317, -3.921], [-1.96, 2.772, -3.921], [-3.921, 4.158, -3.921], [-3.921, 9.703, -3.921], [0.0, 4.158, -3.921], [-3.921, 5.545, -1.96], [0.0, 0.0, -1.96], [0.0, 5.545, -1.96], [-1.96, 6.931, -1.96], [-5.881, 6.931, -1.96], [1.96, 6.931, -1.96], [-1.96, 8.317, 0.0], [-5.881, 8.317, 0.0], [-1.96, 2.772, 0.0], [-3.921, 4.158, 0.0], [-3.921, 9.703, 0.0], [0.0, 4.158, 0.0], [-3.921, 5.545, 1.96], [-7.841, 5.545, 1.96], [0.0, 5.545, 1.96], [-1.96, 6.931, 1.96], [-5.881, 6.931, 1.96], [1.96, 6.931, 1.96], [-1.96, 8.317, 3.921], [1.96, 2.772, 3.921], [-1.96, 2.772, 3.921], [-3.921, 4.158, 3.921], [-3.921, 9.703, 3.921], [0.0, 4.158, 3.921], [-3.926, 5.546, 5.868], [-7.853, 5.536, 5.886], [0.006, 5.542, 5.904], [-1.962, 6.926, 5.869], [-5.892, 6.933, 5.906], [1.968, 6.937, 5.885], [-3.916, 4.131, 7.794], [-3.948, 9.696, 7.85], [-1.977, 8.327, 7.807], [-1.943, 2.774, 7.849], [0.012, 4.17, 7.894], [-5.9, 8.297, 7.901], [-3.925, 5.525, 9.714], [-1.973, 6.922, 9.724], [-3.966, 11.042, 9.841], [-1.946, 1.454, 9.853], [0.02, 5.599, 9.847], [-5.904, 6.865, 9.853], [-3.925, 9.479, 11.71], [-4.027, 4.234, 11.735], [-1.965, 2.96, 11.776], [-1.909, 8.168, 11.777], [-0.377, 4.801, 12.122], [-5.552, 7.652, 12.146], [0.015, 2.096, 13.05], [1.879, 4.453, 13.271], [-4.383, 5.967, 13.537], [-1.569, 6.631, 13.58], [-3.229, 10.494, 13.896], [-2.668, 2.049, 13.881], [-4.898, 3.529, 15.029], [-3.547, 8.092, 15.146], [-2.345, 4.471, 15.196], [-6.144, 7.284, 15.261], [0.229, 5.322, 15.277], [2.927, 6.279, 15.382], [-0.34, 3.023, 16.649], [-4.222, 5.787, 16.602], [-1.671, 6.805, 16.602], [2.275, 4.012, 16.647], [-6.817, 4.854, 16.689], [-2.996, 2.188, 16.68], [0.31, 5.356, 18.157], [-4.909, 3.524, 18.181], [-6.213, 7.217, 18.127], [-0.99, 0.743, 18.148], [-2.268, 4.468, 18.152], [-3.626, 8.118, 18.122], [-0.36, 3.045, 19.648], [2.274, 3.979, 19.616], [-1.631, 6.773, 19.591], [-2.967, 2.124, 19.555], [-6.869, 4.9, 19.579], [-4.234, 5.832, 19.604], [-2.294, 4.519, 21.097], [-3.563, 8.171, 21.052], [-0.982, 0.67, 21.082], [0.313, 5.298, 21.126], [-4.91, 3.594, 21.087], [-6.204, 7.196, 21.009]]}}, {"contact_face": "(100)", "contact_strains_percent": [3.7, -2.2], "area_angstrom2": 65.2, "formula": "Au44Cu12Ge39Si39", "electron_barrier_eV": 0.65, "hole_barrier_eV": 0.39, "interface_energy_J_per_m2": 0.66, "k_mesh": [6, 2, 1], "largest_force_eV_per_angstrom": 0.048, "relaxation_settled": true, "thickest_mixed_layer_angstrom": 0.0, "contact_atoms": 56, "contact_atoms_over_3.6_angstrom_from_the_semiconductors": 40, "structure_from_the_learned_potential": {"lattice_angstrom": [[0.0, 5.545, 0.0], [-11.762, 0.0, 0.0], [-0.984, 2.75, 40.011]], "species": ["Cu", "Cu", "Cu", "Cu", "Au", "Au", "Au", "Au", "Au", "Au", "Au", "Au", "Au", "Au", "Au", "Au", "Si", "Si", "Si", "Ge", "Ge", "Ge", "Ge", "Ge", "Ge", "Si", "Si", "Si", "Si", "Si", "Si", "Ge", "Ge", "Ge", "Si", "Si", "Si", "Ge", "Ge", "Ge", "Si", "Si", "Si", "Ge", "Ge", "Ge", "Si", "Si", "Si", "Ge", "Ge", "Ge", "Si", "Si", "Si", "Ge", "Ge", "Ge", "Si", "Si", "Si", "Ge", "Ge", "Ge", "Si", "Si", "Si", "Ge", "Ge", "Ge", "Si", "Si", "Si", "Ge", "Ge", "Ge", "Ge", "Ge", "Ge", "Si", "Si", "Si", "Si", "Si", "Si", "Ge", "Ge", "Ge", "Ge", "Ge", "Ge", "Si", "Si", "Si", "Au", "Au", "Au", "Au", "Au", "Au", "Au", "Au", "Au", "Au", "Au", "Au", "Cu", "Cu", "Cu", "Cu", "Au", "Au", "Au", "Au", "Au", "Au", "Au", "Au", "Cu", "Au", "Cu", "Au", "Cu", "Au", "Cu", "Au", "Au", "Au", "Au", "Au", "Au", "Au", "Au", "Au"], "cartesian_positions_angstrom": [[-4.916, 0.566, -16.045], [-7.834, 3.306, -16.027], [-10.751, 0.558, -16.037], [-1.948, 3.391, -16.033], [-1.957, 0.583, -16.037], [-10.781, 3.312, -15.998], [-4.895, 3.322, -15.999], [-7.836, 0.586, -15.974], [-0.421, 4.935, -14.04], [-3.5, 4.946, -14.037], [-9.268, 4.581, -13.977], [-6.412, 4.581, -13.971], [-6.284, 1.752, -13.941], [-9.384, 1.752, -13.939], [-3.357, 2.108, -13.95], [-0.553, 2.097, -13.941], [-1.952, 2.675, -11.856], [-9.782, 2.756, -11.807], [-5.885, 2.754, -11.808], [0.002, 4.111, -11.714], [-3.906, 4.109, -11.714], [-7.832, 4.171, -11.695], [-1.953, 1.351, -9.844], [-9.8, 1.382, -9.822], [-5.869, 1.381, -9.821], [0.005, 5.543, -9.801], [-3.914, 5.543, -9.803], [-7.836, 5.585, -9.791], [-1.956, 2.756, -7.878], [-5.874, 2.766, -7.854], [-9.801, 2.765, -7.854], [-7.836, 4.157, -7.853], [0.004, 4.154, -7.843], [-3.913, 4.154, -7.844], [-0.001, -0.003, -5.884], [-7.84, -0.006, -5.887], [-3.916, -0.003, -5.884], [-1.957, 1.39, -5.894], [-9.798, 1.385, -5.886], [-5.878, 1.385, -5.886], [-9.802, 2.772, -3.921], [-5.881, 2.772, -3.921], [-1.96, 2.772, -3.921], [0.0, 4.158, -3.921], [-7.841, 4.158, -3.921], [-3.921, 4.158, -3.921], [-7.841, 0.0, -1.96], [-3.921, 0.0, -1.96], [0.0, 0.0, -1.96], [-9.802, 1.386, -1.96], [-5.881, 1.386, -1.96], [-1.96, 1.386, -1.96], [-5.881, 2.772, 0.0], [-1.96, 2.772, 0.0], [-9.802, 2.772, 0.0], [-7.841, 4.158, 0.0], [-3.921, 4.158, 0.0], [0.0, 4.158, 0.0], [-3.921, 0.0, 1.96], [0.0, 0.0, 1.96], [-7.841, 0.0, 1.96], [-5.881, 1.386, 1.96], [-1.96, 1.386, 1.96], [-9.802, 1.386, 1.96], [-1.96, 2.772, 3.921], [-9.802, 2.772, 3.921], [-5.881, 2.772, 3.921], [-3.921, 4.158, 3.921], [0.0, 4.158, 3.921], [-7.841, 4.158, 3.921], [-0.004, -0.007, 5.888], [-7.841, -0.005, 5.884], [-3.928, -0.005, 5.885], [-1.962, 1.382, 5.885], [-9.803, 1.382, 5.885], [-5.883, 1.388, 5.893], [-3.927, 4.15, 7.844], [-7.843, 4.15, 7.844], [-11.766, 4.153, 7.854], [-1.969, 2.762, 7.855], [-9.804, 2.762, 7.854], [-5.886, 2.753, 7.878], [-11.769, 5.577, 9.793], [-7.848, 5.539, 9.799], [-3.929, 5.538, 9.801], [-9.804, 1.374, 9.819], [-1.972, 1.374, 9.821], [-5.887, 1.347, 9.843], [-11.768, 4.158, 11.696], [-7.842, 4.1, 11.707], [-3.933, 4.099, 11.71], [-9.819, 2.744, 11.806], [-1.957, 2.743, 11.808], [-5.889, 2.666, 11.857], [-4.475, 2.084, 13.939], [-7.283, 2.083, 13.941], [-10.208, 1.73, 13.933], [-1.549, 1.735, 13.935], [-10.329, 4.557, 13.968], [-1.43, 4.563, 13.971], [-7.415, 4.921, 14.034], [-4.347, 4.922, 14.036], [-11.76, 0.563, 15.968], [-8.817, 3.296, 15.994], [-2.941, 3.3, 15.997], [-5.88, 0.566, 16.034], [-5.878, 3.372, 16.03], [-11.762, 3.284, 16.02], [-2.917, 0.546, 16.036], [-8.844, 0.541, 16.037], [-1.459, 4.698, 17.995], [-10.297, 4.694, 17.994], [-10.293, 1.924, 18.003], [-7.353, 1.94, 18.014], [-7.359, 4.708, 18.014], [-4.402, 4.711, 18.015], [-4.408, 1.943, 18.015], [-1.463, 1.927, 18.004], [-11.755, 3.313, 20.006], [-11.753, 0.54, 20.001], [-8.826, 0.542, 20.0], [-8.826, 3.313, 20.008], [-5.885, 3.325, 20.012], [-5.886, 0.551, 20.006], [-2.934, 0.552, 19.995], [-2.932, 3.323, 20.004], [-1.465, 4.709, 21.994], [-10.287, 4.695, 22.005], [-10.284, 1.92, 22.014], [-7.36, 1.924, 22.013], [-7.355, 4.698, 22.004], [-4.41, 4.714, 21.994], [-4.416, 1.937, 21.993], [-1.459, 1.932, 21.994]]}, "structure_relaxed_in_r2scan": {"lattice_angstrom": [[0.0, 5.545, 0.0], [-11.762, 0.0, 0.0], [-0.982, 2.754, 39.811]], "species": ["Cu", "Cu", "Cu", "Cu", "Au", "Au", "Au", "Au", "Au", "Au", "Au", "Au", "Au", "Au", "Au", "Au", "Si", "Si", "Si", "Ge", "Ge", "Ge", "Ge", "Ge", "Ge", "Si", "Si", "Si", "Si", "Si", "Si", "Ge", "Ge", "Ge", "Si", "Si", "Si", "Ge", "Ge", "Ge", "Si", "Si", "Si", "Ge", "Ge", "Ge", "Si", "Si", "Si", "Ge", "Ge", "Ge", "Si", "Si", "Si", "Ge", "Ge", "Ge", "Si", "Si", "Si", "Ge", "Ge", "Ge", "Si", "Si", "Si", "Ge", "Ge", "Ge", "Si", "Si", "Si", "Ge", "Ge", "Ge", "Ge", "Ge", "Ge", "Si", "Si", "Si", "Si", "Si", "Si", "Ge", "Ge", "Ge", "Ge", "Ge", "Ge", "Si", "Si", "Si", "Au", "Au", "Au", "Au", "Au", "Au", "Au", "Au", "Au", "Au", "Au", "Au", "Cu", "Cu", "Cu", "Cu", "Au", "Au", "Au", "Au", "Au", "Au", "Au", "Au", "Cu", "Au", "Cu", "Au", "Cu", "Au", "Cu", "Au", "Au", "Au", "Au", "Au", "Au", "Au", "Au", "Au"], "cartesian_positions_angstrom": [[-4.918, 0.567, -15.998], [-7.838, 3.296, -15.927], [-10.762, 0.559, -15.989], [-1.96, 3.401, -15.95], [-1.964, 0.624, -15.956], [-10.779, 3.32, -15.925], [-4.904, 3.331, -15.933], [-7.839, 0.537, -15.892], [-0.438, 4.93, -14.008], [-3.506, 4.952, -14.002], [-9.296, 4.586, -13.909], [-6.397, 4.592, -13.905], [-6.287, 1.758, -13.918], [-9.404, 1.748, -13.911], [-3.38, 2.114, -13.907], [-0.549, 2.092, -13.892], [-1.946, 2.664, -11.832], [-9.775, 2.777, -11.801], [-5.886, 2.768, -11.801], [-0.007, 4.095, -11.702], [-3.892, 4.086, -11.707], [-7.828, 4.165, -11.675], [-1.952, 1.348, -9.832], [-9.8, 1.39, -9.824], [-5.866, 1.386, -9.825], [0.01, 5.549, -9.799], [-3.913, 5.544, -9.804], [-7.833, 5.596, -9.787], [-1.956, 2.768, -7.88], [-5.873, 2.775, -7.862], [-9.8, 2.775, -7.86], [-7.837, 4.154, -7.859], [0.005, 4.15, -7.849], [-3.916, 4.151, -7.85], [-0.0, -0.001, -5.887], [-7.838, -0.004, -5.889], [-3.916, -0.001, -5.888], [-1.958, 1.392, -5.897], [-9.798, 1.386, -5.891], [-5.879, 1.387, -5.892], [-9.802, 2.772, -3.921], [-5.881, 2.772, -3.921], [-1.96, 2.772, -3.921], [0.0, 4.158, -3.921], [-7.841, 4.158, -3.921], [-3.921, 4.158, -3.921], [-7.841, 0.0, -1.96], [-3.921, 0.0, -1.96], [0.0, 0.0, -1.96], [-9.802, 1.386, -1.96], [-5.881, 1.386, -1.96], [-1.96, 1.386, -1.96], [-5.881, 2.772, 0.0], [-1.96, 2.772, 0.0], [-9.802, 2.772, 0.0], [-7.841, 4.158, 0.0], [-3.921, 4.158, 0.0], [0.0, 4.158, 0.0], [-3.921, 0.0, 1.96], [0.0, 0.0, 1.96], [-7.841, 0.0, 1.96], [-5.881, 1.386, 1.96], [-1.96, 1.386, 1.96], [-9.802, 1.386, 1.96], [-1.96, 2.772, 3.921], [-9.802, 2.772, 3.921], [-5.881, 2.772, 3.921], [-3.921, 4.158, 3.921], [0.0, 4.158, 3.921], [-7.841, 4.158, 3.921], [-0.002, -0.008, 5.895], [-7.841, -0.006, 5.894], [-3.925, -0.005, 5.894], [-1.962, 1.386, 5.896], [-9.804, 1.384, 5.895], [-5.883, 1.39, 5.901], [-3.925, 4.146, 7.861], [-7.846, 4.145, 7.86], [-11.766, 4.15, 7.87], [-1.968, 2.768, 7.873], [-9.804, 2.768, 7.871], [-5.885, 2.761, 7.891], [-11.769, 5.587, 9.806], [-7.851, 5.54, 9.817], [-3.927, 5.536, 9.822], [-9.803, 1.385, 9.841], [-1.974, 1.38, 9.841], [-5.889, 1.343, 9.849], [-11.774, 4.158, 11.701], [-7.833, 4.089, 11.728], [-3.95, 4.079, 11.733], [-9.827, 2.768, 11.827], [-1.955, 2.759, 11.826], [-5.894, 2.653, 11.859], [-4.458, 2.097, 13.943], [-7.283, 2.08, 13.931], [-10.191, 1.734, 13.94], [-1.551, 1.745, 13.947], [-10.305, 4.57, 13.948], [-1.44, 4.578, 13.944], [-7.402, 4.916, 14.043], [-4.331, 4.933, 14.038], [-11.76, 0.527, 15.936], [-8.82, 3.302, 15.972], [-2.932, 3.312, 15.98], [-5.874, 0.604, 16.004], [-5.874, 3.383, 15.996], [-11.76, 3.282, 15.972], [-2.916, 0.548, 16.04], [-8.838, 0.543, 16.034], [-1.452, 4.688, 17.946], [-10.296, 4.682, 17.95], [-10.302, 1.914, 17.946], [-7.353, 1.957, 17.958], [-7.356, 4.721, 17.971], [-4.406, 4.726, 17.967], [-4.402, 1.961, 17.974], [-1.456, 1.917, 17.966], [-11.75, 3.309, 19.942], [-11.747, 0.527, 19.936], [-8.83, 0.536, 19.936], [-8.834, 3.299, 19.938], [-5.881, 3.33, 19.941], [-5.89, 0.568, 19.935], [-2.938, 0.558, 19.938], [-2.928, 3.34, 19.939], [-1.465, 4.728, 21.912], [-10.278, 4.685, 21.925], [-10.285, 1.908, 21.92], [-7.366, 1.914, 21.924], [-7.363, 4.688, 21.906], [-4.417, 4.733, 21.897], [-4.412, 1.954, 21.906], [-1.464, 1.948, 21.902]]}}], "run_times": ["structure search with the learned potential PET-MAD, 3 runs (88 to 140 atoms): 415 to 852 s each on 16 vCPUs (AMD EPYC, Intel Xeon).", "r²SCAN relaxation in our DFT code, 3 runs (88 to 140 atoms): 75 to 291 s each on 16 vCPUs (AMD EPYC, Intel Xeon).", "r²SCAN single point in our DFT code (88 atoms): 210 s on 16 vCPUs (AMD EPYC).", "r²SCAN single point in our DFT code, 2 runs (134 to 140 atoms): 179 to 459 s each on 16 vCPUs (AMD EPYC, Intel Xeon)."]}